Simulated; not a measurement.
{"formula": "MnZn2", "space_group": "I4_1/amd", "property": "plasma frequency and Fermi velocity", "method": {"name": "r²SCAN", "program": "The DFT code and BoltzTraP2 26.3.1", "known_error": "In our tests on 28 metals, its plasma frequencies missed the measured ones by 13% in the median and were mostly too high, most of all in the magnets Fe and FeSn, at 1.7 and 2.6 times the measured."}, "notes": ["BoltzTraP2 interpolated the bands from 1371 irreducible k-points. The sums over the Fermi surface are at 300 K, without spin–orbit coupling. The plasma frequency is Drude's, unscreened. All electrons are taken to have one mean free path λ, which isn't calculated. Correlations that make electrons heavier are left out.", "These are the figures of the magnetic order that is given, and can change much with that order.", "The remaining notes are on the crystal's structure and ground state.", "r²SCAN can give a metal moments that are too large, or that the real one lacks, and can choose the wrong order.", "r²SCAN's large moments on Mn made several metals' volumes over 5% too large in our tests."], "caution": "The crystal's structure or ground state is in some doubt; see the notes after the results.", "values": {"plasma_frequency_eV": 4.41, "rms_fermi_velocity_1e5_m_per_s": 4.26, "resistivity_times_mean_free_path_1e-16_ohm_m2": 11.9, "lowest_plasma_frequency_eV": 3.0, "highest_plasma_frequency_eV": 4.97, "resistivity_times_mean_free_path_along_best_axis_1e-16_ohm_m2": 9.54, "resistivity_times_mean_free_path_along_worst_axis_1e-16_ohm_m2": 23.4}, "structure": {"origin_choice": 2, "cell": {"a": 3.845, "c": 22.577}, "sites": [["Mn", "8e", 0, 0.25, 0.2939], ["Zn", "8e", 0, 0.25, 0.126], ["Zn", "8e", 0, 0.25, 0.7903]], "relaxed_in": "r²SCAN", "starting_structure": "a calculated one from the Alexandria database"}, "ground_state": {"method": "r²SCAN", "program": "dft", "energy_above_hull_meV_per_atom": 20, "magnetic_order": "antiferromagnetic"}, "notes_on_the_results": {"notes": ["The plasma frequency is 4.97 eV in the ab plane and 3.00 along c, with a root mean square of 4.41. On their own k-mesh, these sums have 0.57 states per eV and atom at the Fermi level.", "The resistivity times λ is 9.54 × 10⁻¹⁶ Ω m² in the ab plane and 23.4 along c, with a harmonic mean of 11.9.", "The remaining notes are on the crystal's structure and ground state.", "Another structure of this formula, one built by analogy with a form of MnBe₂, in space group P6_3/mmc, lies 20 meV per atom below the crystal."]}, "run_times": {"this_property": ["r²SCAN single point with band energies, 8 runs (12 atoms, 800 k-points, spin-polarised): from 32 s (bands at 110 k-points) to 52 s (bands at 320 k-points) on 16 vCPUs (AMD EPYC), summing to 5.9 min.", "BoltzTraP2, band interpolation and Boltzmann transport, 4 runs (12 atoms, 20 bands): from 9 s (206 irreducible k-points) to 27 s (1,371 irreducible k-points) on 4 vCPUs (AMD EPYC), summing to 60 s.", "Together these used 98 vCPU-minutes."]}}